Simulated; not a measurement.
{"fragment": "Hf(MeCp)", "formula": "HfC6H7", "abbreviations": {"MeCp": "methylcyclopentadienyl, C6H7"}, "face": "HfSi(210)", "about": "Part of a network of reactions for the thermal atomic layer deposition of HfSi on itself. The slab was cut from the crystal at rev-vdW-DF2's lattice (a = 6.878, b = 3.778, c = 5.234 Å), and is 6.0 Å thick, with its lowest 42% of atoms held and Si outermost. In rev-vdW-DF2 it had the lowest surface energy of 39 endings of 9 low-index faces that aren't polar, each in its smallest cell, at chemical potentials midway between those of the film's equilibria with its two neighbouring solids. In rev-vdW-DF2's tests of this slab with Cl, CO and an adatom, a finer k-mesh than the energies' moved an energy of adsorption by up to 0.004 eV (0.2%), a wider cell (where the site was the same) by 0.009 eV (0.5%), and more held layers by 0.07 eV (4.1%), where the percentages are of those energies' mean size.", "method": "Plane-wave PAW DFT. rev-vdW-DF2 made the structures and vibrations, from starts that learned potentials proposed, and r²SCAN+rVV10, optB88-vdW and RPBE are single points on those structures. optB88-vdW is close kin to rev-vdW-DF2, so their agreement shows little, and RPBE has no dispersion, so it binds large fragments too weakly. A star marks what is adsorbed. Each fragment is alone in its cell on a clean face, where a film that grows is crowded and rough. Energies are electronic, with no zero-point energy unless they say so. The slab is Hf24Si24, with its lowest 20 atoms held, in a cell of 1.07 nm² by 25 Å, with a dipole correction. Its k-mesh is 2×2 shifted for structures and 3×3 for energies, which are extrapolated from a Gaussian smearing of 0.2 eV. Each energy had a search for lower electronic states. rev-vdW-DF2's also tested for a magnet, and the other methods have spin only where it found one. Free molecules and solids were relaxed in rev-vdW-DF2 too, in cells and meshes of their own, and each method has one cutoff for them and the slab. Atoms count as bonded within 1.22 times the sum of their covalent radii plus 0.1 Å, and hollows of different stacking aren't told apart. Wavenumbers are with the slab held still, so by the reduced mass the stretch of a bond to one of its atoms is too low, by up to about half where that atom is much the lighter.", "search": "The learned potential PET-MAD relaxed 112 starts, which were made by docking it at random sites. It then tried 96 changes to the lowest. Another learned potential relaxed 144 more starts. DFT relaxed 5 of the proposed structures.", "known_errors": ["Against 9 binding energies of H, O and small molecules on Ru, Rh and Ir, derived from measurements, the mean absolute error was 0.33 eV (29% of the mean size) in rev-vdW-DF2, 0.49 (43%) in r²SCAN+rVV10, 0.33 (29%) in optB88-vdW and 0.29 (25%) in RPBE. In rev-vdW-DF2, all of them were too strong. RPBE's error is mostly that of NH₃ and two alkanes, which it binds too weakly or not at all. In rev-vdW-DF2, 7 differences between them of over 0.2 eV (0.61 on average) were 25% off, and 100% had the right sign. So rev-vdW-DF2 missed our pass mark (0.2 eV and 25%, with differences under 50% off and 85% right in sign). Trends between faces are barely tested. No measured case had a halogen, a precursor or a large ligand, or was on Mo or a compound.", "In all 26 whole reactions that were checked against tabulated enthalpies (of metal halides, carbonyls and RuO₄), all four methods put the way from the gaseous precursor to the film too far uphill, by a mean 1.6 to 1.9 eV a molecule (47% to 57% of the mean size). Their spread doesn't show this error, and how it's shared among the steps is unknown.", "A random 75 early fragments were searched again, about three times as hard and from another seed. In rev-vdW-DF2 that found a state over 0.1 eV lower (3% of a mean formation energy) in 6 of them, by at most 0.8 eV. The larger ones among them had had about 50 to 65 starts on PET-MAD, where later ones have 112."], "first_starts_that_became_something_else_on_PET-MAD": {"HfH(cyclo[C(CH3)CHCCHCH])*": 1}, "formation_energy_eV": {"reaction": "Hf(solid) + 6 CH4(g) → Hf(MeCp)* + 8.5 H2(g)", "rev-vdW-DF2": 4.82, "r²SCAN+rVV10": 5.55, "optB88-vdW": 4.82, "RPBE": 6.41, "range": "1.59 eV, 29% of their mean size (0.73 eV without RPBE)", "signs": "agree"}, "in_rev-vdW-DF2": {"bonded": "Hf to 4 Hf and 2 Si", "bonds_to_the_slab_Å": {"Hf1–Si(s)": [2.54, 2.8], "Hf1–Hf(s)": [3.14, 3.16, 3.25, 3.77]}, "own_bonds_Å": {"Hf1–C6": 2.5, "C2–C6": 1.5, "Hf1–C7": 2.48, "C6–C7": 1.42, "Hf1–C9": 2.5, "C7–C9": 1.43, "Hf1–C11": 2.51, "C9–C11": 1.41, "Hf1–C13": 2.46, "C6–C13": 1.44, "C11–C13": 1.43}, "bader_charge_e": 0.55, "bader_charges_e": {"Hf1": 1.14, "C2": 0.03, "C6": -0.12, "C7": -0.18, "C9": -0.16, "C11": -0.15, "C13": -0.24}, "work_function_eV": {"clean": 4.4, "with_it": 3.68}, "d_band_centre_of_the_bonded_atoms_when_clean_eV": 1.42, "largest_move_of_a_slab_atom_Å": 0.4, "wavenumbers_cm-1": "39 51 55 63 85 89 122 159 272 279 329 343 584 599 618 769 788 828 835 866 916 962 985 1007 1024 1058 1195 1217 1321 1361 1376 1382 1427 1437 1463 2922 2972 2980 3010 3119 3129 3144", "poses_and_their_eV_above_it_on_the_structures_mesh": [["Hf to 4 Hf and 2 Si", 0.0], ["Hf to 4 Hf and 2 Si", 0.04], ["Hf to 4 Hf and 2 Si", 0.09]], "structure_Å": "Hf1 0.00 0.00 1.42; C2 1.51 2.40 3.53; H3 2.39 1.77 3.74; H4 1.73 3.01 2.64; H5 1.37 3.08 4.38; C6 0.28 1.56 3.34; C7 0.06 0.27 3.88; H8 0.78 -0.30 4.47; C9 -1.27 -0.14 3.56; H10 -1.74 -1.08 3.83; C11 -1.88 0.90 2.82; H12 -2.89 0.90 2.43; C13 -0.91 1.94 2.63; H14 -1.12 2.94 2.23; Si(s) -0.36 -0.05 -1.10; Hf(s) -3.01 -0.01 -0.85; Hf(s) 2.05 1.16 -0.83; Hf(s) -0.87 2.47 -0.35; Hf(s) 1.47 -2.07 -0.44; Si(s) -1.25 -2.13 0.09"}, "run_times": ["a search for a fragment's poses with the learned potential PET-MAD (62 atoms): 438 s on 16 vCPUs (AMD EPYC).", "relaxations with a learned potential, and not DFT (62 atoms): 51 s on one shared H100.", "rev-vdW-DF2 relaxation of a slab, 6 runs (48 to 62 atoms): 69 to 422 s each on 16 vCPUs (AMD EPYC, Intel Xeon).", "rev-vdW-DF2 single point on a slab, with a search for lower electronic states, 3 runs (48 to 62 atoms): 46 to 350 s each on 16 vCPUs (AMD EPYC).", "r²SCAN+rVV10 single point on a slab, with a search for lower electronic states, 2 runs (48 to 62 atoms): 94 to 407 s each on 16 vCPUs (AMD EPYC, Intel Xeon).", "optB88-vdW single point on a slab, with a search for lower electronic states, 2 runs (48 to 62 atoms): 54 to 55 s each on 16 vCPUs (AMD EPYC, Intel Xeon).", "RPBE single point on a slab, with a search for lower electronic states, 2 runs (48 to 62 atoms): 33 to 65 s each on 16 vCPUs (AMD EPYC).", "rev-vdW-DF2 force constants of an adsorbate by finite differences in the DFT code, 3 runs (62 atoms): 315 to 572 s each on 16 vCPUs (AMD EPYC)."]}